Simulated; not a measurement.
{"step": "Al(Me-amd)Cl2* → Al(Me-amd)Cl* + Cl*", "abbreviations": {"Me-amd": "N,N'-dimethylacetamidinate, C4H9N2"}, "face": "RuAl(100)", "about": "Part of a network of reactions for the thermal atomic layer deposition of RuAl on itself. The slab was cut from the crystal at rev-vdW-DF2's lattice (a = 2.993 Å), and is 8.8 Å thick, with its lowest 57% of atoms held and Al outermost. In rev-vdW-DF2 it had the lowest surface energy of 8 endings of 5 low-index faces that aren't polar, each in its smallest cell, at chemical potentials midway between those of the film's equilibria with its two neighbouring solids. In rev-vdW-DF2's tests of this slab with Cl, CO and an adatom, a finer k-mesh than the energies' moved an energy of adsorption by up to 0.02 eV (0.9%), a wider cell (where the site was the same) by 0.02 eV (0.9%), and more held layers by 0.02 eV (1.2%), where the percentages are of those energies' mean size.", "method": "Plane-wave PAW DFT in our DFT code. rev-vdW-DF2 made the structures and vibrations, from starts that learned potentials proposed, and r²SCAN+rVV10, optB88-vdW and RPBE are single points on those structures. optB88-vdW is close kin to rev-vdW-DF2, so their agreement shows little, and RPBE has no dispersion, so it binds large fragments too weakly. A star marks what is adsorbed. Each fragment is alone in its cell on a clean face, where a film that grows is crowded and rough. Energies are electronic, with no zero-point energy unless they say so. The slab is Al48Ru36, with its lowest 48 atoms held, in a cell of 1.07 nm² by 27.5 Å, with a dipole correction. Its k-mesh is 2×2 shifted for structures and 3×3 for energies, which are extrapolated from a Gaussian smearing of 0.2 eV. Each energy had a search for lower electronic states. rev-vdW-DF2's also tested for a magnet, and the other methods have spin only where it found one. Wavenumbers are with the slab held still, so by the reduced mass the stretch of a bond to one of its atoms is too low, by up to about half where that atom is much the lighter. Reactants and products are each at their lowest found, and apart, from runs that aren't among those timed here. Free molecules and solids were relaxed in rev-vdW-DF2 too, in cells and meshes of their own, and each method has one cutoff for them and the slab. Atoms count as bonded within 1.22 times the sum of their covalent radii plus 0.1 Å, and hollows of different stacking aren't told apart.", "search": "The learned potential PET-MAD began 18 scans and 40 guesses with the bonds half made, and refined the lowest, which it also tried at 24 other places. Another learned potential climbed from 32 copies of the lowest tops. DFT tried 2 of the lowest paths, and a lower one may exist. Moves between sites and conformers are taken to be faster than the step. One calculator jumped between all these structures, which is the likely cause of any warning on its trajectory's energy.", "known_errors": ["Against 15 barriers of small molecules on Ru, Rh, Ir and NiAl, derived from measurements (three are those of functionals that match molecular beams, one of them RPBE), the mean absolute error was 0.41 eV (46% of the mean size) in rev-vdW-DF2, 0.50 (55%) in r²SCAN+rVV10, 0.35 (39%) in optB88-vdW and 0.16 (18%) in RPBE. On average rev-vdW-DF2 put the 7 from the gas 0.56 eV (77%) too low, the 5 splittings on the surface 0.29 eV (31%) too low and the 3 recombinations 0.28 eV (22%) too high. In rev-vdW-DF2, 29 differences between them of over 0.2 eV (0.87 on average) were 58% off, and 86% had the right sign. So rev-vdW-DF2 missed our pass mark (0.2 eV and 25%, with differences under 50% off and 85% right in sign). RPBE met it. Trends between faces are barely tested. No measured case had a halogen, a precursor or a large ligand, or was on Mo or a silicide.", "In all 26 whole reactions that were checked against tabulated enthalpies (of metal halides, carbonyls and RuO₄), all four methods put the way from the gaseous precursor to the film too far uphill, by a mean 1.6 to 1.9 eV a molecule (47% to 57% of the mean size). Their spread doesn't show this error, and how it's shared among the steps is unknown.", "A random 162 steps were searched again on PET-MAD alone, about three times as hard and from another seed. In rev-vdW-DF2 its top was over 0.1 eV lower (about 14% of a typical barrier) in 24, and that much higher in 11. Only 10 of the lower ones were converged saddles that lead to the products, and those were at most 0.5 eV lower.", "As a test of the program alone, VASP made r²SCAN+rVV10 single points on the same structures for 1099 steps of smaller fragments without spin. Its barriers differed from our DFT code's by a mean 0.004 eV (0.6% of their mean size), and by at most 0.03."], "outcome": "The top is a saddle that was converged on DFT's forces, with a negative curvature along its mode. DFT relaxations from its two sides gave the structures before and after it. Those could stop at 0.05 eV/Å, so either may be a shelf and no true minimum.", "top_above_the_reactants_eV": {"rev-vdW-DF2": 0.47, "r²SCAN+rVV10": 0.55, "optB88-vdW": 0.46, "RPBE": 0.44, "range": "0.11 eV, 23% of their mean size (0.09 eV without RPBE)"}, "top_above_the_free_molecule_eV": {"rev-vdW-DF2": -1.9, "r²SCAN+rVV10": -1.92, "optB88-vdW": -1.99, "RPBE": -0.41, "range": "1.58 eV, 102% of their mean size (0.09 eV without RPBE)", "signs": "agree"}, "reaction_energy_eV": {"rev-vdW-DF2": 0.35, "r²SCAN+rVV10": 0.77, "optB88-vdW": 0.22, "RPBE": 0.32, "range": "0.55 eV, 133% of their mean size (0.55 eV without RPBE)", "signs": "agree"}, "rates": {"about": "By transition-state theory, at kT/h over the highest in free energy of the top and the two sides, with no tunnelling, diffusion or count of equivalent paths. Where two fragments meet, a constant is per site, and is to be multiplied by both coverages. The adsorbate's atoms vibrate harmonically on a rigid slab, with imaginary modes and those under 50 cm⁻¹ raised to that, which understates the entropy of what is loosely bound.", "°C": [200, 300, 400], "forward": {"rev-vdW-DF2_zero_point_change_to_the_top_eV": -0.03, "rev-vdW-DF2_prefactor_over_the_top_at_300_°C_per_s": "2.2e+13", "log10_rate_constant_per_s": {"rev-vdW-DF2": [8.6, 9.5, 10.1], "r²SCAN+rVV10": [4.9, 6.3, 7.3], "optB88-vdW": [8.7, 9.5, 10.1], "RPBE": [9.0, 9.8, 10.3], "range": [4.1, 3.5, 3.0], "range_without_RPBE": [3.8, 3.2, 2.8]}}, "backward": {"rev-vdW-DF2_zero_point_change_to_the_top_eV": 0.01, "rev-vdW-DF2_prefactor_over_the_top_at_300_°C_per_s": "6.2e+13", "log10_rate_constant_per_s": {"rev-vdW-DF2": [12.3, 12.6, 12.8], "r²SCAN+rVV10": [13.0, 13.1, 13.1], "optB88-vdW": [10.9, 11.5, 11.9], "RPBE": [12.4, 12.7, 12.9], "range": [2.1, 1.6, 1.2], "range_without_RPBE": [2.1, 1.6, 1.2]}}, "from_the_gas": {"about": "Of an ideal gas that is trapped at every collision, and then either leaves or takes this step, on 15 sites a nm².", "collisions_per_site_and_s_at_10_Pa": [6000.0, 5400.0, 5000.0], "log10_chance_per_collision": {"rev-vdW-DF2": [0.0, 0.0, 0.0], "r²SCAN+rVV10": [0.0, 0.0, 0.0], "optB88-vdW": [0.0, 0.0, 0.0], "RPBE": [-2.8, -3.4, -3.8], "range": [2.8, 3.4, 3.8], "range_without_RPBE": [0.0, 0.0, 0.0]}}}, "in_rev-vdW-DF2": {"apart": {"Al(Me-amd)Cl2*": "Al to 4 Al and 1 Ru; N to 1 Al; Cl to 1 Al (×2)", "Al(Me-amd)Cl*": "Al to 3 Al; N to 1 Al (×2); C to 1 Al", "Cl*": "Cl to 1 Al"}, "along_the_path": {"before": {"eV_against_the_top_on_the_structures_mesh": -0.48, "parting_Al1–Cl17_Å": 2.33, "bonded": "Al to 4 Al and 1 Ru; N to 1 Al; Cl to 1 Al (×2)"}, "top": {"eV_against_the_top_on_the_structures_mesh": 0.0, "parting_Al1–Cl17_Å": 3.73, "bonded": "Al to 4 Al and 1 Ru; N to 1 Al; Cl to 2 Al; Cl to 1 Al"}, "after": {"eV_against_the_top_on_the_structures_mesh": -0.13, "parting_Al1–Cl17_Å": 4.8, "bonded": "Al to 4 Al and 1 Ru; N to 1 Al; Cl to 1 Al"}}, "at_the_top": {"bonds_to_the_slab_Å": {"Al1–Ru(s)": [2.44], "Al1–Al(s)": [2.68, 2.76, 2.92, 2.94], "N6–Al(s)": [2.14], "Cl17–Al(s)": [2.51, 2.6], "Cl18–Al(s)": [2.83]}, "own_bonds_Å": {"Al1–N6": 2.06, "C2–N6": 1.47, "Al1–C7": 2.43, "N6–C7": 1.37, "C7–C8": 1.49, "Al1–N12": 1.96, "C7–N12": 1.32, "N12–C13": 1.46, "Al1–Cl18": 2.22}, "bader_charge_e": -0.57, "bader_charges_e": {"Al1": 2.12, "C2": 0.3, "N6": -1.44, "C7": 0.96, "C8": 0.01, "N12": -1.37, "C13": 0.32, "Cl17": -0.87, "Cl18": -0.85}, "work_function_eV": {"clean": 3.36, "with_it": 2.95}, "d_band_centre_of_the_bonded_atoms_when_clean_eV": -1.24, "largest_move_of_a_slab_atom_Å": 0.55, "wavenumbers_cm-1": "10i 43 58 71 78 79 95 105 114 129 146 168 179 182 211 234 261 296 306 325 418 455 531 564 605 790 935 996 1027 1089 1096 1114 1140 1173 1322 1345 1390 1402 1411 1428 1435 1438 1445 1447 1526 2905 2909 2941 2967 2976 2986 3000 3033 3045", "structure_Å": "Al1 0.00 0.00 1.72; C2 -1.34 2.73 2.96; H3 -1.21 3.81 2.84; H4 -1.40 2.47 4.03; H5 -2.29 2.44 2.49; N6 -0.26 1.96 2.30; C7 0.92 1.86 2.99; C8 1.50 2.96 3.81; H9 1.34 2.77 4.88; H10 2.59 3.02 3.65; H11 1.05 3.93 3.55; N12 1.45 0.65 2.87; C13 2.73 0.29 3.44; H14 3.55 0.91 3.03; H15 2.72 0.41 4.54; H16 2.94 -0.76 3.21; Cl17 1.87 -3.18 2.25; Cl18 -1.66 -0.89 2.89; Ru(s) 0.09 -0.14 -0.71; Al(s) -2.16 -0.60 0.12; Al(s) 0.60 -2.39 0.12; Al(s) -0.31 2.16 0.17; Al(s) 2.34 0.31 0.00; Al(s) 2.97 -3.82 0.08"}}, "notes": ["No barrier was sought between the gas and its adsorbed state.", "In r²SCAN+rVV10 the top lies below the reactants or the products, so the barrier is only the rise to the higher of those."], "run_times": ["a search for a fragment's poses with the learned potential PET-MAD (102 atoms): 741 s on 16 vCPUs (Intel Xeon).", "a search for a step's saddles with the learned potential PET-MAD (102 atoms): 1,864 s on 16 vCPUs (AMD EPYC).", "rev-vdW-DF2 search for a saddle and its ends in our DFT code, with the learned potential PET-MAD choosing the steps, 2 runs (102 atoms): 529 to 792 s each on 16 vCPUs (AMD EPYC).", "rev-vdW-DF2 relaxation of a slab in our DFT code (84 atoms): 28 s on 16 vCPUs (AMD EPYC).", "rev-vdW-DF2 single point on a slab in our DFT code, with a search for lower electronic states, 3 runs (84 to 102 atoms): 16 to 233 s each on 16 vCPUs (AMD EPYC).", "r²SCAN+rVV10 single point on a slab in our DFT code, with a search for lower electronic states, 2 runs (84 to 102 atoms): 105 to 194 s each on 16 vCPUs (AMD EPYC, Intel Xeon).", "optB88-vdW single point on a slab in our DFT code, with a search for lower electronic states, 2 runs (84 to 102 atoms): 30 to 189 s each on 16 vCPUs (AMD EPYC, Intel Xeon).", "RPBE single point on a slab in our DFT code, with a search for lower electronic states, 2 runs (84 to 102 atoms): 25 to 48 s each on 16 vCPUs (AMD EPYC).", "searches for saddles and their ends with a learned potential, and not DFT (102 atoms): 35 s on one shared H100.", "rev-vdW-DF2 force constants of an adsorbate by finite differences in our DFT code, 3 runs (102 atoms): 496 to 642 s each on 16 vCPUs (AMD EPYC, Intel Xeon)."]}